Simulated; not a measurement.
{"formula": "Sr2RuZnN", "space_group": "P4/mmm", "property": "optical response and colour of a metal", "method": {"name": "r²SCAN", "program": "dft", "known_error": "In our tests on 21 metals, its reflectance near 633 nm missed the measured one by 4 percentage points in the median, but by 19 to 28 in copper, TiN and AuAl₂, and in an earlier test by 38 in VN."}, "notes": ["The spectrum is that of independent particles, without local fields or spin–orbit coupling. The free electrons' damping isn't calculated, but taken as 0.1 eV. The transitions between bands are smeared by 0.1 eV, and their lifetimes, which would smooth peaks and dips, are left out.", "A reflectance is a flat surface's at normal incidence, and the colour is that of its mirror reflection in daylight. They and ε are means over polarisations. The film is free-standing and has that mean ε, and the sunlight is AM1.5G. The sphere is far smaller than the wavelength, and a value for a range is a mean over photon energy.", "The lowest plasmon is taken as the first energy at which ε₁ rises through zero with an ε₂ under 2, or under 5 if that zero is sharp. The strongest peak of energy loss can lie far higher. Over 8 eV ε₁ often grazes zero, so the plasmon can be many eV wide, and another zero could have counted. Its energy hasn't been tested against measurement."], "structure": {"cell": {"a": 5.382, "c": 3.797}, "sites": [["Sr", "2e", 0, 0.5, 0.5], ["Ru", "1a", 0, 0, 0], ["Zn", "1c", 0.5, 0.5, 0], ["N", "1b", 0, 0, 0.5]], "relaxed_in": "r²SCAN", "starting_structure": "a calculated one from the Alexandria database"}, "values": {"unscreened_plasma_energy_of_free_electrons_eV": 4.72, "least_unscreened_plasma_energy_over_polarisations_eV": 3.62, "polarisation_of_plasmon_and_onset": "along c", "lowest_plasmon_eV": 8.47, "interband_onset_eV": null, "reflectance_percent": {"450 nm": 59, "550 nm": 58, "633 nm": 57, "650 nm": 58}, "permittivity_at_633_nm": {"ε1": -6.9, "ε2": 11}, "interband_ε2": {"0.5 eV": 8.2, "0.75 eV": 9.6, "1 eV": 25, "1.25 eV": 33, "1.5 eV": 19, "2 eV": 10, "3 eV": 4.7, "5 eV": 4.5}, "plasmonic_quality_−ε1/ε2_at_633_nm": 0.64, "colour_CIELAB": {"L*": 81, "a*": -1, "b*": -1, "C*": 1}, "sunlight_absorbed_by_an_opaque_piece_percent": 39, "daylight_through_a_10_nm_film_percent": 38, "width_of_hyperbolic_range_eV": 0.0, "absorption_of_a_small_sphere_in_water_um2_per_um3": {"400 to 700 nm": 31, "700 to 1350 nm": 5.9}, "mean_interband_ε2_from_800_to_2500_nm": 20}, "ground_state": {"method": "r²SCAN", "program": "dft", "energy_above_hull_meV_per_atom": 68, "magnetic_order": "none"}, "notes_on_the_results": {"notes": ["The free electrons' plasma energy is 4.72 eV (3.6 across c and 6.4 along c). The plasmon is given for light polarised along c, where the crystal conducts best. That polarisation's ε₁ first rises through zero at 3.89 eV, but with an ε₂ of 3.7 that is too damped to count as a plasmon. With such a loss a zero counts only if its width is under a fifth of its energy, and this one's width is 1.50 eV. The lowest zero that is sharp, or has little loss, is the plasmon at 8.47 eV.", "Up to 8 eV, the mean ε₂ of the transitions between bands has local peaks of 33 at 1.2 eV and 5.0 at 4.8 eV. For light polarised along c, the ε₂ of the transitions between bands is already over 1 at 0.3 eV, the lowest energy that is looked at, so no onset is given. A clear window, in which it stays under 1 just above the plasmon, is looked for only where the plasmon lies under 5 eV.", "At 633 nm, by axis, ε is −1.5 + 11i across c and −18 + 11i along c. Depending on the polarisation, it reflects 47% across c and 79% along c, a contrast of 33 points by the unrounded values.", "Between 0.5 and 5 eV, a small sphere of it in water absorbs with its most prominent peak at 3.20 eV, where its cross-section for each volume is 84 μm² per μm³ and ε is −2.9 + 3.1i for the polarisation that absorbs most. The sphere's plasmon needs ε₁ near −3.5 and a small ε₂.", "From 4.23 eV to 4.89 eV, ε₁ is negative for one polarisation and positive for another, and that is the widest of several such stretches. But to count as hyperbolic it has to be larger in size than ε₂ in both, and no such range is 0.05 eV wide. Within that stretch it comes nearest at 4.56 eV, where ε is 1.0 + 4.4i across c and −0.73 + 4.6i along c."]}, "run_times": {"this_property": ["r²SCAN single point with independent-particle optics (5 atoms, 512 k-points, 76 bands, k·p interpolation between the k-points): 50 s on 4 vCPUs (AMD EPYC)."]}}